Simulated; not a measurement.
{"series": "Core levels of the products of the adsorption of the hydrogen halides on hydroxylated anatase TiO₂(001), with 4.7 terminal OH per nm²", "what_changes": "the halogen", "about": "These values are gathered from the members' own records, and the series may have further members that aren't given here. A pair of members is compared in the methods that have both. The methods disagree on it if two put it in opposite orders, each by more than any stated margin, and it's otherwise too close to tell if one is within that margin. Signs are counted likewise. A percentage is null where the mean size is within the margin. Agreement between methods doesn't show that they're right.", "quantities": [{"quantity": "shift of the named atom's line from the free molecule's, in eV", "methods_and_checks": ["Plane-wave PAW DFT in VASP 6.6.1, as the difference of total energies with and without a core hole, corrected on a surface for the hole's periodic images. Each functional takes the same structure, which r²SCAN+rVV10 in our DFT code relaxed, mostly from a learned potential's proposal. Each element's binding energies are tied to one measured line, so the functionals' agreement on their size shows little, and it's their changes between members that test them. The runs have a frozen core, and on our test molecules r²SCAN's 2p shifts of Al, Si, P and S were on average 6 to 7% larger than all-electron PySCF's, by up to 0.6 eV, and some metals' were off by as large a share or more. A small shift whose initial- and final-state parts nearly cancel can be off by a larger one. A member with unlike atoms of an element gives the sort that its note names. Unless the quantity names an element, that atom can be of another element from one member to the next, as the one that binds comes first. Outside metals each face has its own zero, its vacuum level, so a change of binding energy between faces includes that of their potentials, and spectra wouldn't show it as it stands. Members can differ in their site and coverage, and their own records have the known errors."], "members": [{"member": "HF", "note": "1s of F, bonded to 2 Ti of the surface; counted from free HF's F bonded to H; its sort is unchecked against measurements", "r²SCAN": -5.09, "HSE06": -5.08, "PBEsol": -5.19}, {"member": "HBr", "note": "3d5/2 of Br (which has no bond to the surface); counted from free HBr's Br bonded to H; its sort is unchecked against measurements", "r²SCAN": -4.53, "HSE06": -4.58, "PBEsol": -4.44}], "agreement": {"margin": 0.1, "all methods": {"on_each_member's_sign": {"agree": 2, "disagree": 0}, "on_each_pair's_order": {"agree": 1, "disagree": 0}}, "HSE06 against r²SCAN": {"on_each_member's_sign": {"agree": 2, "disagree": 0}, "on_each_pair's_order": {"agree": 1, "disagree": 0}, "mean_difference": -0.02, "mean_absolute_difference_as_percent_of_the_mean_size": 0.6, "mean_absolute_difference_in_changes_between_members_as_percent_of_their_mean_size": 10.7}, "PBEsol against r²SCAN": {"on_each_member's_sign": {"agree": 2, "disagree": 0}, "on_each_pair's_order": {"agree": 1, "disagree": 0}, "mean_difference": -0.005, "mean_absolute_difference_as_percent_of_the_mean_size": 2.0, "mean_absolute_difference_in_changes_between_members_as_percent_of_their_mean_size": 33.9}}}, {"quantity": "shift from the substrate's own line, of a surface atom that the species has changed, in eV", "methods_and_checks": ["Plane-wave PAW DFT in VASP 6.6.1, as the difference of total energies with and without a core hole, corrected on a surface for the hole's periodic images. Each functional takes the same structure, which r²SCAN+rVV10 in our DFT code relaxed, mostly from a learned potential's proposal. Each element's binding energies are tied to one measured line, so the functionals' agreement on their size shows little, and it's their changes between members that test them. The runs have a frozen core, and on our test molecules r²SCAN's 2p shifts of Al, Si, P and S were on average 6 to 7% larger than all-electron PySCF's, by up to 0.6 eV, and some metals' were off by as large a share or more. A small shift whose initial- and final-state parts nearly cancel can be off by a larger one. A member with unlike atoms of an element gives the sort that its note names. Unless the quantity names an element, that atom can be of another element from one member to the next, as the one that binds comes first. Outside metals each face has its own zero, its vacuum level, so a change of binding energy between faces includes that of their potentials, and spectra wouldn't show it as it stands. Members can differ in their site and coverage, and their own records have the known errors."], "members": [{"member": "HF", "note": "2p3/2 of surface Ti bonded to 5 O, and to F of the species; the mean of 1 at -0.02 and 1 at 0.27 in r²SCAN; its sort is unchecked against measurements", "r²SCAN": 0.13, "HSE06": 0.08, "PBEsol": 0.13}, {"member": "HBr", "note": "1s of surface O bonded to 2 H and Ti; its sort is unchecked against measurements", "r²SCAN": 1.83, "HSE06": 1.75, "PBEsol": 1.73}], "agreement": {"margin": 0.1, "all methods": {"on_each_member's_sign": {"agree": 1, "disagree": 0, "too_close_to_tell": 1}, "on_each_pair's_order": {"agree": 1, "disagree": 0}}, "HSE06 against r²SCAN": {"on_each_member's_sign": {"agree": 1, "disagree": 0, "too_close_to_tell": 1}, "on_each_pair's_order": {"agree": 1, "disagree": 0}, "mean_difference": -0.065, "mean_absolute_difference_as_percent_of_the_mean_size": 6.6, "mean_absolute_difference_in_changes_between_members_as_percent_of_their_mean_size": 1.8}, "PBEsol against r²SCAN": {"on_each_member's_sign": {"agree": 2, "disagree": 0}, "on_each_pair's_order": {"agree": 1, "disagree": 0}, "mean_difference": -0.05, "mean_absolute_difference_as_percent_of_the_mean_size": 5.1, "mean_absolute_difference_in_changes_between_members_as_percent_of_their_mean_size": 5.9}}}]}